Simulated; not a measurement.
{"formula": "Ag3Zn", "space_group": "C2/m", "property": "optical response and colour of a metal", "method": {"name": "r²SCAN", "program": "dft", "known_error": "In our tests on 21 metals, its reflectance near 633 nm missed the measured one by 4 percentage points in the median, but by 19 to 28 in copper, TiN and AuAl₂, and in an earlier test by 38 in VN."}, "notes": ["The spectrum is that of independent particles, without local fields or spin–orbit coupling. The free electrons' damping isn't calculated, but taken as 0.1 eV. The transitions between bands are smeared by 0.1 eV, and their lifetimes, which would smooth peaks and dips, are left out.", "A reflectance is a flat surface's at normal incidence, and the colour is that of its mirror reflection in daylight. They and ε are means over polarisations. The film is free-standing and has that mean ε, and the sunlight is AM1.5G. The sphere is far smaller than the wavelength, and a value for a range is a mean over photon energy.", "r²SCAN puts the filled d bands of Ag too high, so any transitions from them begin too low, in a true metal by some tenths of an eV.", "The lowest plasmon is taken as the first energy at which ε₁ rises through zero with an ε₂ under 2, or under 5 if that zero is sharp."], "values": {"unscreened_plasma_energy_of_free_electrons_eV": 8.59, "least_unscreened_plasma_energy_over_polarisations_eV": 8.52, "polarisation_of_plasmon_and_onset": "none, as they are those of the mean ε", "lowest_plasmon_eV": null, "interband_onset_eV": null, "reflectance_percent": {"450 nm": 65, "550 nm": 89, "633 nm": 92, "650 nm": 92}, "permittivity_at_633_nm": {"ε1": -19, "ε2": 3.6}, "interband_ε2": {"0.5 eV": 67, "0.75 eV": 35, "1 eV": 17, "1.25 eV": 8.1, "1.5 eV": 4.7, "2 eV": 2.5, "3 eV": 4.3, "5 eV": 3.5}, "plasmonic_quality_−ε1/ε2_at_633_nm": 5.2, "colour_CIELAB": {"L*": 95, "a*": -2, "b*": 16, "C*": 16}, "sunlight_absorbed_by_an_opaque_piece_percent": 13, "daylight_through_a_10_nm_film_percent": 50, "width_of_hyperbolic_range_eV": 0.0, "absorption_of_a_small_sphere_in_water_um2_per_um3": {"400 to 700 nm": 28, "700 to 1350 nm": 0.82}, "mean_interband_ε2_from_800_to_2500_nm": 23}, "structure": {"cell": {"a": 9.529, "b": 2.901, "c": 4.899, "beta": 102.99}, "sites": [["Ag", "2a", 0, 0, 0], ["Ag", "4i", 0.2409, 0, 0.7428], ["Zn", "2d", 0, 0.5, 0.5]], "relaxed_in": "r²SCAN", "starting_structure": "a calculated one from the Alexandria database"}, "ground_state": {"method": "r²SCAN", "program": "dft", "energy_above_hull_meV_per_atom": 15, "magnetic_order": "none"}, "notes_on_the_results": {"notes": ["The free electrons' plasma energy is 8.59 eV (8.7 nearly perpendicular to the bc plane, 8.6 at 7° from c and 8.5 along b). The mean ε₁ first rises through zero at 7.25 eV, but with an ε₂ of 2.2 that is too damped to count as a plasmon. With such a loss a zero counts only if its width is under a fifth of its energy, and this one's width is 6.29 eV. The mean ε has no plasmon up to 23 eV.", "Up to 8 eV, the mean ε₂ of the transitions between bands has a local peak of 5.1 at 3.6 eV. It is already over 1 at 0.3 eV, the lowest energy that is looked at, so no onset is given.", "At 633 nm, depending on the polarisation, the reflectance runs from 91 to 94%, a contrast of 3 points.", "The absorption of a small sphere of it in water has no strong, clear peak between 0.5 and 5 eV, but rises to 115 μm² per μm³ by 5 eV. The sphere's plasmon needs ε₁ near −3.5 and a small ε₂.", "From 7.01 eV to 7.46 eV, ε₁ is negative for one polarisation and positive for another. But to count as hyperbolic it has to be larger in size than ε₂ in both, and no such range is 0.05 eV wide. Within that stretch it comes nearest at 7.25 eV, where ε is −0.18 + 2.1i at 29° from a and 0.18 + 2.2i along b."]}, "run_times": {"this_property": ["r²SCAN single point with independent-particle optics (4 atoms, 972 k-points, 57 bands, k·p interpolation between the k-points): 52 s on 4 vCPUs (AMD EPYC)."]}}